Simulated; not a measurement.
{"formula": "Hg2Ge2AsP3", "space_group": "C2", "property": "surface energy and work function", "of": {"face": "(0 0 1)", "terminations": ["As, with Hg at 0.68 Å beneath it as cut", "Hg, with P at 0.77 Å beneath it as cut"]}, "method": {"name": "r²SCAN on a slab", "program": "dft", "known_error": "In our r²SCAN tests, work functions were 0.2 eV too low on average and up to 0.7 (37 faces of 16 crystals), and five elements' mean surface energies within 21% of measurement; compounds' are untested."}, "notes": ["The surface stress is rough: in our test on one face of a metal, it went from 0.8 to 1.9 N/m with the mesh and the thickness.", "The cut breaks 5.6 Hg–P (2.56 Å), 2.8 Ge–As (2.43 Å) and 2.8 Hg–As (2.65 Å) bonds per nm², for the two new faces together.", "The slab's two sides differ, so its energy and stress are their means, and any pair of numbers is in the order of the terminations.", "The slab is bare and stoichiometric. A learned potential (PET-OMat) chose its cut and starting positions, from which r²SCAN relaxed it, with its middle held. A reconstruction may have been missed, and no other thickness was tried.", "The values leave out spin–orbit coupling.", "The remaining notes are on the crystal's structure and ground state.", "The ground state's two gaps alone don't show whether spin–orbit coupling has inverted the bands."], "caution": "Some of these results are doubtful; see the notes after them.", "structure": {"cell": {"a": 12.421, "b": 5.773, "c": 5.803, "beta": 117.37}, "sites": [["Hg", "4c", 0.1303, 0, 0.8684], ["Ge", "4c", 0.1263, 0.4854, 0.38], ["As", "2a", 0, 0.7164, 0], ["P", "2b", 0, 0.2701, 0.5], ["P", "4c", 0.2494, 0.2365, 0.282]], "relaxed_in": "r²SCAN", "starting_structure": "a calculated one from the Open Quantum Materials Database", "slab": {"atoms": 24, "thickness_A": 15.5, "surface_cell": {"a": 5.77, "b": 6.85, "gamma": 65.1}}}, "values": {"mean_surface_energy_J_per_m2": 0.64, "work_function_eV": [4.42, 5.01], "mean_tensile_surface_stress_averaged_over_directions_N_per_m": 1.5, "outer_atoms_move_out_from_slab_middle_A": [{"As": -0.22}, {"Hg": -0.82}]}, "ground_state": {"method": "r²SCAN", "program": "dft", "energy_above_hull_meV_per_atom": 22, "magnetic_order": "none"}, "notes_on_the_results": {"notes": ["Relaxing forms new As–P bonds of 2.55 Å.", "It moves As atoms by up to 1.1 Å, so the values are of a face that has rearranged, and may no longer end as it was cut.", "Another cut of this face gives 0.57 J/m², as the mean of its two sides.", "Another cut of this face, which the learned potential puts about as low or lower, wasn't calculated to the end or failed a check.", "The remaining notes are on the crystal's structure and ground state.", "In r²SCAN, a gap as narrow as this crystal's is often half the real one, or less."]}, "run_times": {"this_property": ["The learned potential PET-OMat, first guess at the structure, which DFT may not use (8 atoms): 12 s on 4 vCPUs (AMD EPYC).", "The learned potential PET-OMat, screening and relaxations of candidate slabs, 3 runs (at most 112 atoms): from 78 s (1 face) to 4.3 min (15 faces) on 16 vCPUs (AMD EPYC), summing to 7.0 min.", "r²SCAN relaxation in a fixed cell, 8 runs (cell with vacuum): from 64 s (24 atoms, 42 k-points, 6 steps) to 3.0 min (48 atoms, 28 k-points, 11 steps) on 16 vCPUs (AMD EPYC), summing to 15 min.", "r²SCAN single point, 16 runs: from 31 s (8 atoms, 1,040 k-points) to 2.0 min (48 atoms, 48 k-points, cell with vacuum) on 16 vCPUs (AMD EPYC), summing to 18 min.", "r²SCAN single point with band energies, 4 runs (48 atoms, cell with vacuum): from 2.0 min (50 k-points, bands at 18 k-points) to 2.6 min (48 k-points, bands at 17 k-points) on 16 vCPUs (AMD EPYC), summing to 9.3 min.", "Together these used 13 vCPU-hours.", "These runs were for 8 cuts of its faces together."]}}